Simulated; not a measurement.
{"formula": "CaY5Pd6", "space_group": "Immm", "property": "electric field gradients and quadrupole couplings", "method": {"name": "r²SCAN", "program": "our DFT code", "known_error": "In our tests on 74 crystals, 83 quadrupole couplings of various elements lay typically 10% from the measured ones, and within 25% four times in five, though small ones can be far off."}, "notes": ["The gradients are for atoms at rest. Vzz is the tensor's principal value of largest size. A coupling is the size of eQVzz/h, for the isotope's tabulated quadrupole moment Q (Stone, IAEA, INDC(NDS)-0833, 2021). A site's number counts its element's sites in the structure's order."], "caution": "Some of these results are doubtful; see the notes after them.", "values": {"sites": {"Ca": {"Vzz_1e21_V_per_m2": -0.2, "asymmetry": 0.34, "Vzz_axis": "along b", "isotope": "43Ca", "quadrupole_coupling_size_MHz": 0.199, "highest_NQR_line_MHz": 0.042}, "Y1": {"Vzz_1e21_V_per_m2": -2.42, "asymmetry": 0.56}, "Y2": {"Vzz_1e21_V_per_m2": null}, "Y3": {"Vzz_1e21_V_per_m2": 1.21, "asymmetry": 0.2}, "Pd1": {"Vzz_1e21_V_per_m2": -1.11, "asymmetry": 0.09, "isotope": "105Pd", "quadrupole_coupling_size_MHz": 17.7, "highest_NQR_line_MHz": 5.31}, "Pd2": {"Vzz_1e21_V_per_m2": null}}}, "structure": {"cell": {"a": 4.954, "b": 6.998, "c": 14.857}, "sites": [["Ca", "2a", 0, 0, 0], ["Y", "2d", 0.5, 0, 0.5], ["Y", "4i", 0, 0, 0.3316], ["Y", "4j", 0.5, 0, 0.1619], ["Pd", "4h", 0, 0.2321, 0.5], ["Pd", "8l", 0, 0.2596, 0.1728]], "relaxed_in": "r²SCAN", "starting_structure": "a calculated one from the Alexandria database"}, "ground_state": {"method": "r²SCAN", "program": "our DFT code", "energy_above_hull_meV_per_atom": 20, "magnetic_order": "none"}, "notes_on_the_results": {"notes": ["In 10²¹ V/m², Vzz comes out as −0.26 (asymmetry 0.72) at Y2 and −0.64 (asymmetry 0.27) at Pd2. That isn't given as a value, since it changes much with the k-points.", "At Ca, a coarser mesh of k-points changes the gradient by 17%.", "The gradient at Pd1 is what is left of large parts that cancel. In our repeats of gradients over 0.3 × 10²¹ V/m² that passed our other checks, our DFT code's and VASP's sizes differed by over a quarter at 3 of 36 sites of Pd and 12 of 55 of Pt.", "At Y1, Y3 and Pd1, a coarser mesh of k-points may change the gradient by up to a quarter, or by 0.04 × 10²¹ V/m² where it is small."]}, "run_times": {"this_property": ["Our DFT code, r²SCAN single point with electric field gradients, 2 runs (12 atoms): 11 s (360 k-points) and 23 s (960 k-points) on 16 vCPUs (AMD EPYC)."]}}